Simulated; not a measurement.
{"series": "Reduction of M(VI) with only water's ligands, at a net charge of −1, to M(V), with a proton for each electron", "what_changes": "the element M", "about": "These values are gathered from the members' own records, and the series may have further members that aren't given here. A pair of members is compared in the methods that have both. The methods disagree on it if two put it in opposite orders, each by more than any stated margin, and it's otherwise too close to tell if one is within that margin. Signs are counted likewise. A percentage is null where the mean size is within the margin. Agreement between methods doesn't show that they're right.", "quantities": [{"quantity": "standard potential against the hydrogen electrode, in V, with 12 outer waters", "methods_and_checks": ["Single points in def2-TZVPD and SMD water, with any CCSD(T) in a local approximation (DLPNO) and near its basis limit, on B3LYP-D4's structures and vibrations of the lowest forms that a learned potential proposed, at 25 °C. Any CCSD(T) has ωB97M-V's outer waters. All methods share their arrangements, which scatter by about 6 kJ/mol a solute, so small differences between members may be chance. Against 76 potentials that were measured, or follow from measured constants, ωB97M-V's values with 12 outer waters were 0.20 V off on average (34% of their mean size), with a mean error of +0.12. The other methods' average misses were: PBE0-D3(BJ) 0.19, r²SCAN-D4 0.31, CCSD(T) 0.08 (on 12). Between like-charged cases that differ only in the ion or the ligand, the 104 changes were off by 35% of their measured mean size, and 96% of the 83 of 0.2 V or more had the right sign. Within one oxidation state, the 46 changes were off by 14% of their measured mean size, and 100% of the 35 of 0.2 V or more had the right sign. The check of ωB97M-V, whose marks were 0.3 V, 50% and 85%, was passed."], "members": [{"member": "Mo", "note": "[MoO₃(OH)]⁻ + H₂O + H⁺ + e⁻ ⇌ [MoO(OH)₄]⁻.", "ωB97M-V": 0.09, "PBE0-D3(BJ)": -0.2, "r²SCAN-D4": -0.42}, {"member": "W", "note": "[WO₃(OH)]⁻ + 2 H₂O + H⁺ + e⁻ ⇌ [WO(OH)₄(H₂O)]⁻.", "ωB97M-V": -0.41, "PBE0-D3(BJ)": -0.76, "r²SCAN-D4": -0.85}], "agreement": {"margin": 0.05, "all methods": {"on_each_member's_sign": {"agree": 1, "disagree": 1}, "on_each_pair's_order": {"agree": 1, "disagree": 0}}, "PBE0-D3(BJ) against ωB97M-V": {"on_each_member's_sign": {"agree": 1, "disagree": 1}, "on_each_pair's_order": {"agree": 1, "disagree": 0}, "mean_difference": -0.32, "mean_absolute_difference_as_percent_of_the_mean_size": 128.0, "mean_absolute_difference_in_changes_between_members_as_percent_of_their_mean_size": 12.0}, "r²SCAN-D4 against ωB97M-V": {"on_each_member's_sign": {"agree": 1, "disagree": 1}, "on_each_pair's_order": {"agree": 1, "disagree": 0}, "mean_difference": -0.475, "mean_absolute_difference_as_percent_of_the_mean_size": 190.0, "mean_absolute_difference_in_changes_between_members_as_percent_of_their_mean_size": 14.0}}}, {"quantity": "standard potential against the hydrogen electrode, in V, with no outer waters", "methods_and_checks": ["Single points in def2-TZVPD and SMD water, with any CCSD(T) in a local approximation (DLPNO) and near its basis limit, on B3LYP-D4's structures and vibrations of the lowest forms that a learned potential proposed, at 25 °C. Each species' form was chosen by ωB97M-V, allowing for outer waters, and so needn't be its lowest without them, or in another method. Against 76 potentials that were measured, or follow from measured constants, ωB97M-V's values with no outer waters were 0.47 V off on average (83% of their mean size), with a mean error of +0.43. The other methods' average misses were: PBE0-D3(BJ) 0.36, r²SCAN-D4 0.27, LC-ωPBE-D3(BJ) 0.44, CCSD(T) 0.29 (on 12). Between like-charged cases that differ only in the ion or the ligand, the 104 changes were off by 29% of their measured mean size, and 99% of the 83 of 0.2 V or more had the right sign. Within one oxidation state, the 46 changes were off by 18% of their measured mean size, and 100% of the 35 of 0.2 V or more had the right sign. The check of ωB97M-V, whose marks were 0.3 V, 50% and 85%, was missed."], "members": [{"member": "Mo", "note": "[MoO₃(OH)]⁻ + H₂O + H⁺ + e⁻ ⇌ [MoO(OH)₄]⁻.", "ωB97M-V": -0.05, "PBE0-D3(BJ)": -0.24, "r²SCAN-D4": -0.5, "LC-ωPBE-D3(BJ)": 0.0}, {"member": "W", "note": "[WO₃(OH)]⁻ + 2 H₂O + H⁺ + e⁻ ⇌ [WO(OH)₄(H₂O)]⁻.", "ωB97M-V": -0.64, "PBE0-D3(BJ)": -0.85, "r²SCAN-D4": -1.0, "LC-ωPBE-D3(BJ)": -0.61}], "agreement": {"margin": 0.05, "all methods": {"on_each_member's_sign": {"agree": 1, "disagree": 0, "too_close_to_tell": 1}, "on_each_pair's_order": {"agree": 1, "disagree": 0}}, "PBE0-D3(BJ) against ωB97M-V": {"on_each_member's_sign": {"agree": 1, "disagree": 0, "too_close_to_tell": 1}, "on_each_pair's_order": {"agree": 1, "disagree": 0}, "mean_difference": -0.2, "mean_absolute_difference_as_percent_of_the_mean_size": 58.0, "mean_absolute_difference_in_changes_between_members_as_percent_of_their_mean_size": 3.4}, "r²SCAN-D4 against ωB97M-V": {"on_each_member's_sign": {"agree": 1, "disagree": 0, "too_close_to_tell": 1}, "on_each_pair's_order": {"agree": 1, "disagree": 0}, "mean_difference": -0.405, "mean_absolute_difference_as_percent_of_the_mean_size": 117.4, "mean_absolute_difference_in_changes_between_members_as_percent_of_their_mean_size": 15.3}, "LC-ωPBE-D3(BJ) against ωB97M-V": {"on_each_member's_sign": {"agree": 1, "disagree": 0, "too_close_to_tell": 1}, "on_each_pair's_order": {"agree": 1, "disagree": 0}, "mean_difference": 0.04, "mean_absolute_difference_as_percent_of_the_mean_size": 11.6, "mean_absolute_difference_in_changes_between_members_as_percent_of_their_mean_size": 3.4}}}]}